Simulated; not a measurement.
{"material": "amorphous Nb₀.₆Ta₀.₄O₂.₅ on Ge", "family": "amorphous insulators on silicon, germanium and other cubic channels", "design": {"channel": "Ge", "host": "Nb", "guest": "Ta", "share": 0.4, "nitrogen": 0}, "what": "one periodic stack of amorphous Nb₀.₆Ta₀.₄O₂.₅ and Ge(001), with two interfaces", "formula": "Nb20Ta14Ge88O101", "method": "A stack is periodic, with two abrupt interfaces on Ge(001), and has no native oxide, interlayer, hydrogen or fixed charge. The insulator has just enough extra anions to take the electrons of the faces' cut bonds. The insulator was melted and quenched between the faces by the learned potential PET-MAD, with every mass set to 25 u, under restraints that keep the channel whole, its back bonds free of anions, the anions apart and the film unpolarised. Then r²SCAN relaxed it for up to about eight steps at one k-point, with the channel's inner planes held, and lined up the two sides by the potentials at their atoms. The insulator's edges are medians over 6 cells of the glass alone, which PET-MAD quenched and r²SCAN relaxed. They are from PBE0 with 1/ε∞ of exact exchange, in one snapshot of PET-MAD's zero-point and 300 K vibrations. The channel's edges are HSE06's at r²SCAN's lattice, with the valence edge raised as spin–orbit coupling raises r²SCAN's. The code is our DFT code, but for the channel's lattice and spin–orbit shift and the glass's ε∞, which are VASP's.", "check_against_measurements": {"summary": "This method failed its check, against internal photoemission from one group on 12 channels and photoemission from seven groups on silicon. Between channels, a change in the insulator's conduction edge over the channel's valence edge was 0.68 eV off (root mean square), where 0.5 was allowed and predicting no change gives 0.70. A change of insulator was 0.69 eV off for electrons, against 0.64, and 0.87 for holes, against 0.92. Without silica, both were about twice as far off as predicting no change. Against internal photoemission, the conduction edges of insulators other than silica lay 0.5 eV too low on silicon, on average, and 0.5 eV too high on germanium. Barriers for holes were 0.7 eV too high on average, and Al₂O₃'s and HfO₂'s on silicon 0.9 to 2.3 eV too high. Nine of the alloy channels weren't compared, SiGe among them. The channel's gap, which the barrier for electrons subtracts, is unchecked, as are the density, the permittivity and the bonds.", "properties": {}}, "caveats": ["The potential feels no long-range field, and it sets where the ions near the interface end up, and so the interface's dipole. Melting eight pairs again in r²SCAN moved their mean barriers by up to 0.7 eV, and the standard errors leave that out.", "A stack has a gap if r²SCAN gives it over 0.3 eV at its one k-point. The others are averaged in, and the mean is unsound if they are the majority.", "By our own rule, a cell is partly crystallised if its cations' strongest Bragg peak is over half a perfect crystal's. Glassy ones have 0.15 to 0.4 of it, and some lie between.", "The hybrid's gaps of these glasses can miss those of real films by about 2 eV either way. Silica's is 9.9 eV against a measured 8.9 (Afanas'ev and Stesmans, 2000)."], "this_stack": {"electron_barrier_ev": 0.6, "hole_barrier_ev": 3.837, "r2scan_gap_at_one_k_point_ev": 0.506}, "mean_of_all_stacks": {"electron_barrier_ev": 1.093, "hole_barrier_ev": 3.344, "percent_with_a_gap": 100.0}, "partly_crystallised": false, "strongest_bragg_peak_of_the_cations": 0.233, "mean_atom_of_the_channel_faces": {"bonds_to_insulator_anions": 2.188, "bonds_to_insulator_cations": 0.0, "bonds_along_the_face": 0.0, "share_with_under_four_bonds": 0.0}, "largest_force_left_ev_angstrom": 0.177, "quench_ps": 13.8, "structure_from_learned_potential": {"lattice_angstrom": [[11.361, 0.0, 0.0], [0.0, 11.361, 0.0], [0.0, 0.0, 35.441]], "sites_fractional": [["Ge", 0.0104, 0.986, 0.4027], ["Ge", 0.208, 0.2169, 0.3976], ["Ge", 0.9912, 0.5119, 0.3983], ["Ge", 0.2182, 0.7165, 0.3964], ["Ge", 0.4999, 0.0143, 0.4007], ["Ge", 0.792, 0.2857, 0.4006], ["Ge", 0.482, 0.5322, 0.4127], ["Ge", 0.7866, 0.7827, 0.3979], ["Ge", 0.1181, 0.3778, 0.3603], ["Ge", 0.3655, 0.1239, 0.3597], ["Ge", 0.124, 0.8705, 0.3583], ["Ge", 0.3747, 0.626, 0.3598], ["Ge", 0.6239, 0.3918, 0.3689], ["Ge", 0.8796, 0.1195, 0.363], ["Ge", 0.6302, 0.8845, 0.3624], ["Ge", 0.872, 0.6317, 0.3564], ["Ge", 0.9984, 0.2467, 0.3211], ["Ge", 0.2494, 0.9963, 0.3196], ["Ge", 0.0001, 0.7504, 0.3184], ["Ge", 0.2509, 0.4964, 0.321], ["Ge", 0.5019, 0.257, 0.3246], ["Ge", 0.7514, 0.0048, 0.321], ["Ge", 0.5042, 0.754, 0.3225], ["Ge", 0.7439, 0.5003, 0.3215], ["Ge", 0.125, 0.125, 0.2805], ["Ge", 0.375, 0.375, 0.2805], ["Ge", 0.125, 0.625, 0.2805], ["Ge", 0.375, 0.875, 0.2805], ["Ge", 0.625, 0.125, 0.2805], ["Ge", 0.875, 0.375, 0.2805], ["Ge", 0.625, 0.625, 0.2805], ["Ge", 0.875, 0.875, 0.2805], ["Ge", 0.0, 0.0, 0.2404], ["Ge", 0.25, 0.25, 0.2404], ["Ge", 0.0, 0.5, 0.2404], ["Ge", 0.25, 0.75, 0.2404], ["Ge", 0.5, 0.0, 0.2404], ["Ge", 0.75, 0.25, 0.2404], ["Ge", 0.5, 0.5, 0.2404], ["Ge", 0.75, 0.75, 0.2404], ["Ge", 0.125, 0.375, 0.2003], ["Ge", 0.375, 0.125, 0.2003], ["Ge", 0.125, 0.875, 0.2003], ["Ge", 0.375, 0.625, 0.2003], ["Ge", 0.625, 0.375, 0.2003], ["Ge", 0.875, 0.125, 0.2003], ["Ge", 0.625, 0.875, 0.2003], ["Ge", 0.875, 0.625, 0.2003], ["Ge", 0.0, 0.25, 0.1603], ["Ge", 0.25, 0.0, 0.1603], ["Ge", 0.0, 0.75, 0.1603], ["Ge", 0.25, 0.5, 0.1603], ["Ge", 0.5, 0.25, 0.1603], ["Ge", 0.75, 0.0, 0.1603], ["Ge", 0.5, 0.75, 0.1603], ["Ge", 0.75, 0.5, 0.1603], ["Ge", 0.125, 0.125, 0.1202], ["Ge", 0.375, 0.375, 0.1202], ["Ge", 0.125, 0.625, 0.1202], ["Ge", 0.375, 0.875, 0.1202], ["Ge", 0.625, 0.125, 0.1202], ["Ge", 0.875, 0.375, 0.1202], ["Ge", 0.625, 0.625, 0.1202], ["Ge", 0.875, 0.875, 0.1202], ["Ge", 0.0011, 0.001, 0.08], ["Ge", 0.2562, 0.2522, 0.0768], ["Ge", 0.0035, 0.499, 0.0811], ["Ge", 0.2493, 0.7556, 0.0785], ["Ge", 0.5046, 0.995, 0.0788], ["Ge", 0.744, 0.2518, 0.0787], ["Ge", 0.4906, 0.5029, 0.0791], ["Ge", 0.7483, 0.7531, 0.0834], ["Ge", 0.1303, 0.3915, 0.0377], ["Ge", 0.3842, 0.1154, 0.0368], ["Ge", 0.1113, 0.8679, 0.038], ["Ge", 0.375, 0.6338, 0.0362], ["Ge", 0.6088, 0.3716, 0.0394], ["Ge", 0.8759, 0.1293, 0.0406], ["Ge", 0.6338, 0.8668, 0.0396], ["Ge", 0.8735, 0.6292, 0.0478], ["Ge", 0.0178, 0.2449, 0.0025], ["Ge", 0.2205, 0.0179, 0.0005], ["Ge", 0.9664, 0.7361, 0.9961], ["Ge", 0.2091, 0.5566, 0.9955], ["Ge", 0.5095, 0.2395, 0.9916], ["Ge", 0.7904, 0.9677, 0.0038], ["Ge", 0.5427, 0.7149, 0.9977], ["Ge", 0.7414, 0.5114, 0.0111], ["O", 0.3219, 0.3027, 0.6216], ["O", 0.4689, 0.9966, 0.9345], ["Ta", 0.9337, 0.7247, 0.8518], ["Ta", 0.4076, 0.3086, 0.7731], ["O", 0.2231, 0.0017, 0.7928], ["O", 0.0641, 0.1908, 0.5456], ["O", 0.5472, 0.1212, 0.4334], ["O", 0.5776, 0.2574, 0.5862], ["Ta", 0.4571, 0.3675, 0.5968], ["O", 0.9914, 0.2842, 0.9548], ["O", 0.8667, 0.4828, 0.7319], ["O", 0.7177, 0.0077, 0.9616], ["O", 0.8881, 0.6839, 0.954], ["O", 0.9347, 0.6105, 0.8065], ["O", 0.1373, 0.5866, 0.4016], ["O", 0.9534, 0.2734, 0.8759], ["O", 0.6958, 0.0295, 0.7369], ["O", 0.089, 0.9379, 0.5268], ["O", 0.2804, 0.2987, 0.8134], ["O", 0.0921, 0.936, 0.4474], ["Nb", 0.6924, 0.9187, 0.5167], ["O", 0.7362, 0.1637, 0.8934], ["Nb", 0.8256, 0.4077, 0.5364], ["O", 0.2634, 0.2312, 0.7447], ["Nb", 0.0743, 0.3084, 0.9093], ["O", 0.4688, 0.4055, 0.8131], ["O", 0.5067, 0.7663, 0.9517], ["O", 0.9033, 0.3844, 0.4135], ["O", 0.9139, 0.8857, 0.9883], ["O", 0.7085, 0.0114, 0.4729], ["O", 0.874, 0.0669, 0.8358], ["O", 0.8481, 0.615, 0.8811], ["O", 0.7596, 0.107, 0.6132], ["O", 0.3159, 0.8158, 0.9906], ["O", 0.6234, 0.2346, 0.956], ["O", 0.6493, 0.6083, 0.9841], ["O", 0.554, 0.8368, 0.5012], ["O", 0.6236, 0.7216, 0.6359], ["O", 0.7313, 0.4381, 0.9195], ["O", 0.5401, 0.2452, 0.7476], ["O", 0.8105, 0.8116, 0.5085], ["O", 0.8982, 0.8747, 0.4176], ["O", 0.7345, 0.204, 0.7931], ["O", 0.2718, 0.7379, 0.9142], ["Ta", 0.1462, 0.344, 0.534], ["Nb", 0.3474, 0.3258, 0.4796], ["O", 0.2782, 0.2348, 0.443], ["O", 0.3875, 0.236, 0.9579], ["Nb", 0.6294, 0.0504, 0.9196], ["O", 0.4942, 0.397, 0.8906], ["O", 0.3258, 0.0229, 0.87], ["Nb", 0.8298, 0.2385, 0.84], ["O", 0.1174, 0.1276, 0.8383], ["O", 0.8063, 0.5503, 0.5052], ["Ta", 0.6351, 0.3152, 0.9033], ["Ta", 0.6154, 0.1125, 0.7762], ["O", 0.4057, 0.4376, 0.443], ["Nb", 0.3638, 0.399, 0.8557], ["O", 0.846, 0.2449, 0.6685], ["O", 0.2545, 0.7551, 0.4446], ["Ta", 0.6346, 0.1686, 0.4768], ["O", 0.8575, 0.8169, 0.7268], ["Nb", 0.717, 0.1789, 0.5686], ["O", 0.4997, 0.2641, 0.4897], ["O", 0.9133, 0.3463, 0.8063], ["O", 0.0261, 0.4889, 0.9194], ["O", 0.0426, 0.856, 0.8266], ["Nb", 0.3518, 0.1314, 0.9177], ["Ta", 0.8679, 0.6721, 0.4766], ["O", 0.5188, 0.1672, 0.8974], ["Ta", 0.7027, 0.5687, 0.622], ["O", 0.218, 0.4359, 0.4965], ["O", 0.9615, 0.0422, 0.6896], ["Nb", 0.7385, 0.8309, 0.6202], ["O", 0.1507, 0.4021, 0.5839], ["O", 0.3389, 0.2363, 0.8731], ["Ta", 0.9072, 0.1004, 0.6443], ["Nb", 0.997, 0.0478, 0.5519], ["O", 0.6932, 0.8926, 0.5739], ["Nb", 0.1422, 0.839, 0.4846], ["O", 0.2175, 0.398, 0.679], ["O", 0.1904, 0.4099, 0.882], ["O", 0.1346, 0.1457, 0.9959], ["O", 0.0131, 0.4329, 0.6485], ["O", 0.7473, 0.7114, 0.4413], ["O", 0.8036, 0.8024, 0.818], ["Nb", 0.2907, 0.1186, 0.8297], ["O", 0.8039, 0.9382, 0.6554], ["O", 0.9497, 0.584, 0.4419], ["Ta", 0.8716, 0.5391, 0.9304], ["O", 0.5493, 0.4918, 0.6188], ["O", 0.0285, 0.7275, 0.4928], ["Nb", 0.7717, 0.9325, 0.8463], ["O", 0.3245, 0.5622, 0.8652], ["O", 0.9581, 0.0147, 0.7655], ["O", 0.4408, 0.1367, 0.7991], ["O", 0.433, 0.9129, 0.4336], ["O", 0.6223, 0.0913, 0.5307], ["O", 0.4838, 0.6578, 0.4461], ["O", 0.852, 0.4629, 0.9796], ["Nb", 0.9523, 0.4791, 0.7776], ["O", 0.2687, 0.2383, 0.5214], ["O", 0.984, 0.3935, 0.5224], ["O", 0.1012, 0.6626, 0.9814], ["O", 0.081, 0.6654, 0.8724], ["O", 0.6431, 0.9971, 0.8137], ["O", 0.0608, 0.2009, 0.6362], ["O", 0.0262, 0.3244, 0.7167], ["Nb", 0.0642, 0.0012, 0.8075], ["O", 0.7547, 0.5003, 0.5765], ["Nb", 0.9056, 0.3892, 0.6855], ["O", 0.843, 0.2872, 0.5766], ["O", 0.7054, 0.3359, 0.853], ["O", 0.724, 0.2921, 0.5174], ["Nb", 0.3592, 0.8446, 0.9438], ["O", 0.8404, 0.0582, 0.5381], ["Ta", 0.4227, 0.7945, 0.4689], ["O", 0.2626, 0.9999, 0.9505], ["O", 0.9814, 0.0123, 0.6032], ["O", 0.7444, 0.2471, 0.447], ["O", 0.7742, 0.491, 0.6605], ["Ta", 0.1986, 0.5849, 0.9002], ["O", 0.3042, 0.8298, 0.5057], ["O", 0.4034, 0.4183, 0.5535], ["Ta", 0.1526, 0.335, 0.6335], ["O", 0.2502, 0.5206, 0.9486], ["O", 0.8839, 0.8565, 0.8809], ["O", 0.6558, 0.9274, 0.8864], ["Nb", 0.8538, 0.9665, 0.7259], ["O", 0.3438, 0.4376, 0.7455], ["O", 0.827, 0.6981, 0.6111], ["O", 0.1123, 0.4743, 0.7667], ["O", 0.0886, 0.1268, 0.4097], ["Nb", 0.1933, 0.3686, 0.7306], ["O", 0.1809, 0.1911, 0.9169]]}, "structure_after_r2scan": {"lattice_angstrom": [[11.361, 0.0, 0.0], [0.0, 11.361, 0.0], [0.0, 0.0, 35.441]], "sites_fractional": [["Ge", 0.0127, 0.991, 0.4001], ["Ge", 0.2111, 0.2171, 0.4011], ["Ge", 0.991, 0.5112, 0.3982], ["Ge", 0.2164, 0.715, 0.3933], ["Ge", 0.5021, 0.0093, 0.3984], ["Ge", 0.7897, 0.2783, 0.4002], ["Ge", 0.4872, 0.5304, 0.4122], ["Ge", 0.7895, 0.7871, 0.3974], ["Ge", 0.1206, 0.3767, 0.3631], ["Ge", 0.3646, 0.1254, 0.3614], ["Ge", 0.1275, 0.8737, 0.3575], ["Ge", 0.3719, 0.6159, 0.3598], ["Ge", 0.6268, 0.3907, 0.3698], ["Ge", 0.8784, 0.12, 0.362], ["Ge", 0.6283, 0.8784, 0.3617], ["Ge", 0.8735, 0.6322, 0.3573], ["Ge", 0.0002, 0.2489, 0.3215], ["Ge", 0.2518, 0.9992, 0.3191], ["Ge", 0.0007, 0.7517, 0.3184], ["Ge", 0.2473, 0.4918, 0.3203], ["Ge", 0.5013, 0.2576, 0.3247], ["Ge", 0.7507, 0.0032, 0.3206], ["Ge", 0.5007, 0.7487, 0.3221], ["Ge", 0.7448, 0.5017, 0.3216], ["Ge", 0.125, 0.125, 0.2805], ["Ge", 0.375, 0.375, 0.2805], ["Ge", 0.125, 0.625, 0.2805], ["Ge", 0.375, 0.875, 0.2805], ["Ge", 0.625, 0.125, 0.2805], ["Ge", 0.875, 0.375, 0.2805], ["Ge", 0.625, 0.625, 0.2805], ["Ge", 0.875, 0.875, 0.2805], ["Ge", 0.0, 0.0, 0.2404], ["Ge", 0.25, 0.25, 0.2404], ["Ge", 0.0, 0.5, 0.2404], ["Ge", 0.25, 0.75, 0.2404], ["Ge", 0.5, 0.0, 0.2404], ["Ge", 0.75, 0.25, 0.2404], ["Ge", 0.5, 0.5, 0.2404], ["Ge", 0.75, 0.75, 0.2404], ["Ge", 0.125, 0.375, 0.2003], ["Ge", 0.375, 0.125, 0.2003], ["Ge", 0.125, 0.875, 0.2003], ["Ge", 0.375, 0.625, 0.2003], ["Ge", 0.625, 0.375, 0.2003], ["Ge", 0.875, 0.125, 0.2003], ["Ge", 0.625, 0.875, 0.2003], ["Ge", 0.875, 0.625, 0.2003], ["Ge", 0.0, 0.25, 0.1603], ["Ge", 0.25, 0.0, 0.1603], ["Ge", 0.0, 0.75, 0.1603], ["Ge", 0.25, 0.5, 0.1603], ["Ge", 0.5, 0.25, 0.1603], ["Ge", 0.75, 0.0, 0.1603], ["Ge", 0.5, 0.75, 0.1603], ["Ge", 0.75, 0.5, 0.1603], ["Ge", 0.125, 0.125, 0.1202], ["Ge", 0.375, 0.375, 0.1202], ["Ge", 0.125, 0.625, 0.1202], ["Ge", 0.375, 0.875, 0.1202], ["Ge", 0.625, 0.125, 0.1202], ["Ge", 0.875, 0.375, 0.1202], ["Ge", 0.625, 0.625, 0.1202], ["Ge", 0.875, 0.875, 0.1202], ["Ge", 0.0006, 0.0003, 0.0794], ["Ge", 0.2574, 0.2511, 0.0766], ["Ge", 0.0041, 0.4976, 0.0813], ["Ge", 0.2498, 0.7542, 0.0781], ["Ge", 0.5043, 0.9948, 0.079], ["Ge", 0.7442, 0.2497, 0.0788], ["Ge", 0.4914, 0.5007, 0.0788], ["Ge", 0.7491, 0.7515, 0.0834], ["Ge", 0.1284, 0.3864, 0.0375], ["Ge", 0.3827, 0.1119, 0.036], ["Ge", 0.1106, 0.8651, 0.0373], ["Ge", 0.3729, 0.6292, 0.0356], ["Ge", 0.6095, 0.3691, 0.0386], ["Ge", 0.8727, 0.1262, 0.0394], ["Ge", 0.6312, 0.8645, 0.0399], ["Ge", 0.8753, 0.6279, 0.0473], ["Ge", 0.0178, 0.2388, 0.0027], ["Ge", 0.2202, 0.0143, 0.0009], ["Ge", 0.9711, 0.7366, 0.9971], ["Ge", 0.2098, 0.5464, 0.9955], ["Ge", 0.5057, 0.236, 0.9902], ["Ge", 0.7844, 0.9644, 0.0039], ["Ge", 0.542, 0.7113, 0.999], ["Ge", 0.7415, 0.5102, 0.0119], ["O", 0.3351, 0.3384, 0.6105], ["O", 0.4641, 0.9844, 0.9308], ["Ta", 0.9343, 0.7144, 0.8511], ["Ta", 0.4088, 0.294, 0.7715], ["O", 0.2117, 0.9988, 0.7879], ["O", 0.06, 0.1867, 0.5235], ["O", 0.5819, 0.1154, 0.4247], ["O", 0.5865, 0.2377, 0.5862], ["Ta", 0.4781, 0.365, 0.5848], ["O", 0.9914, 0.2794, 0.9546], ["O", 0.884, 0.4899, 0.7299], ["O", 0.7051, 0.0056, 0.9621], ["O", 0.8937, 0.677, 0.954], ["O", 0.9432, 0.5966, 0.806], ["O", 0.111, 0.6165, 0.4097], ["O", 0.9507, 0.2619, 0.8745], ["O", 0.6923, 0.0194, 0.7362], ["O", 0.0897, 0.924, 0.5243], ["O", 0.2768, 0.2853, 0.8105], ["O", 0.0925, 0.9252, 0.4462], ["Nb", 0.6882, 0.9023, 0.5172], ["O", 0.7321, 0.1545, 0.8909], ["Nb", 0.8237, 0.4001, 0.5357], ["O", 0.2665, 0.2288, 0.7386], ["Nb", 0.0712, 0.2983, 0.9086], ["O", 0.4685, 0.3876, 0.8122], ["O", 0.5032, 0.7622, 0.9531], ["O", 0.9128, 0.3678, 0.4051], ["O", 0.9024, 0.8805, 0.9866], ["O", 0.7089, 0.9887, 0.472], ["O", 0.8709, 0.0548, 0.8305], ["O", 0.8486, 0.6106, 0.8807], ["O", 0.7781, 0.0882, 0.6132], ["O", 0.3083, 0.8064, 0.9903], ["O", 0.6192, 0.2328, 0.9542], ["O", 0.6492, 0.6066, 0.9848], ["O", 0.5488, 0.8242, 0.5031], ["O", 0.6075, 0.7103, 0.6315], ["O", 0.7279, 0.4327, 0.9183], ["O", 0.5389, 0.2325, 0.7456], ["O", 0.8015, 0.7882, 0.5142], ["O", 0.895, 0.8875, 0.4149], ["O", 0.7189, 0.1922, 0.7948], ["O", 0.2698, 0.7237, 0.9146], ["Ta", 0.1431, 0.3433, 0.5281], ["Nb", 0.366, 0.3279, 0.4826], ["O", 0.2834, 0.2451, 0.4461], ["O", 0.3835, 0.2242, 0.9559], ["Nb", 0.6258, 0.0412, 0.9181], ["O", 0.4927, 0.3867, 0.8888], ["O", 0.3097, 0.0154, 0.8678], ["Nb", 0.8288, 0.2297, 0.8379], ["O", 0.1052, 0.1202, 0.8331], ["O", 0.7826, 0.5344, 0.5062], ["Ta", 0.6356, 0.3086, 0.9021], ["Ta", 0.6072, 0.0961, 0.7756], ["O", 0.4262, 0.4428, 0.4489], ["Nb", 0.3616, 0.386, 0.8545], ["O", 0.8608, 0.2823, 0.6588], ["O", 0.2625, 0.7577, 0.4407], ["Ta", 0.6458, 0.151, 0.4728], ["O", 0.8682, 0.8197, 0.7241], ["Nb", 0.7227, 0.1553, 0.5659], ["O", 0.5028, 0.2332, 0.4841], ["O", 0.9118, 0.3311, 0.8022], ["O", 0.0247, 0.4822, 0.9185], ["O", 0.0244, 0.8525, 0.8161], ["Nb", 0.3487, 0.1204, 0.9159], ["Ta", 0.86, 0.6553, 0.4775], ["O", 0.5154, 0.1572, 0.8959], ["Ta", 0.7111, 0.5717, 0.6194], ["O", 0.2133, 0.4338, 0.4924], ["O", 0.9372, 0.0518, 0.6735], ["Nb", 0.7122, 0.8328, 0.621], ["O", 0.1478, 0.4206, 0.5757], ["O", 0.3342, 0.2265, 0.8712], ["Ta", 0.9248, 0.1452, 0.6322], ["Nb", 0.0042, 0.0481, 0.5427], ["O", 0.6714, 0.9062, 0.5748], ["Nb", 0.1414, 0.8235, 0.481], ["O", 0.2405, 0.4106, 0.6746], ["O", 0.1878, 0.3983, 0.8813], ["O", 0.1338, 0.1404, 0.9943], ["O", 0.0343, 0.4709, 0.645], ["O", 0.7552, 0.7192, 0.4424], ["O", 0.7917, 0.7808, 0.8194], ["Nb", 0.2738, 0.1085, 0.8269], ["O", 0.7517, 0.91, 0.6641], ["O", 0.9287, 0.5541, 0.4444], ["Ta", 0.8716, 0.5338, 0.9312], ["O", 0.5645, 0.4856, 0.6083], ["O", 0.0192, 0.7167, 0.4885], ["Nb", 0.7698, 0.9186, 0.8441], ["O", 0.3226, 0.5485, 0.8646], ["O", 0.9539, 0.0237, 0.7539], ["O", 0.4347, 0.1233, 0.7962], ["O", 0.4403, 0.9269, 0.4378], ["O", 0.6245, 0.0809, 0.5275], ["O", 0.4917, 0.6663, 0.4409], ["O", 0.8473, 0.4568, 0.979], ["Nb", 0.961, 0.4687, 0.7763], ["O", 0.2814, 0.2518, 0.5272], ["O", 0.9754, 0.3987, 0.52], ["O", 0.0994, 0.6483, 0.982], ["O", 0.0827, 0.6595, 0.8709], ["O", 0.6386, 0.9795, 0.8124], ["O", 0.087, 0.2349, 0.6302], ["O", 0.0405, 0.3364, 0.7082], ["Nb", 0.0473, 0.9984, 0.7984], ["O", 0.7876, 0.4846, 0.5808], ["Nb", 0.9248, 0.417, 0.6805], ["O", 0.8587, 0.2559, 0.5751], ["O", 0.7119, 0.3323, 0.8523], ["O", 0.7222, 0.2759, 0.5204], ["Nb", 0.3547, 0.8345, 0.9441], ["O", 0.8404, 0.0359, 0.537], ["Ta", 0.4221, 0.7937, 0.4667], ["O", 0.2616, 0.9923, 0.9506], ["O", 0.0125, 0.0491, 0.5949], ["O", 0.7616, 0.2423, 0.4496], ["O", 0.7794, 0.5134, 0.6615], ["Ta", 0.1973, 0.5739, 0.9001], ["O", 0.3012, 0.8158, 0.504], ["O", 0.4517, 0.4087, 0.537], ["Ta", 0.1695, 0.3708, 0.6269], ["O", 0.2474, 0.5073, 0.948], ["O", 0.8936, 0.8531, 0.8774], ["O", 0.6627, 0.9173, 0.8861], ["Nb", 0.8415, 0.9636, 0.7149], ["O", 0.3531, 0.4321, 0.7448], ["O", 0.8152, 0.7099, 0.6088], ["O", 0.1202, 0.4608, 0.7651], ["O", 0.0918, 0.1269, 0.414], ["Nb", 0.2082, 0.3718, 0.7256], ["O", 0.176, 0.1796, 0.9151]]}, "definitions": "The barrier for holes is the channel's valence edge less the insulator's, and that for electrons is the insulator's conduction edge less the channel's. By our own rule, the glass's valence edge passes over one filled level for every 20 anions, which in oxides usually puts it 0.2 to 0.7 eV under the highest, and with nitrogen can put it further. Its conduction edge passes over up to as many empty levels that are spread over fewer than ten atoms.", "run_times": ["r²SCAN and HSE06 on the channel's crystal in our DFT code (8 atoms): 44 s on 16 vCPUs (Intel Xeon).", "melt, quench and vibrations of the glass with PET-MAD, 6 runs (98 atoms): 1,903 to 2,252 s each on 4 vCPUs (AMD EPYC).", "r²SCAN relaxation of the glass in our DFT code, 6 runs (98 atoms): 242 to 1,054 s each on 16 vCPUs (AMD EPYC, Intel Xeon).", "levels of the glass in our DFT code, once with HSE06 and twice with dielectric-dependent PBE0, 6 runs (98 atoms): 221 to 472 s each on 16 vCPUs (AMD EPYC, Intel Xeon).", "melt and quench of the insulator on the channel with PET-MAD, 10 runs (223 atoms): 529 to 1,405 s each on 16 vCPUs (AMD EPYC, Intel Xeon).", "r²SCAN relaxation of the stack in our DFT code, 10 runs (223 atoms): 254 to 591 s each on 16 vCPUs (AMD EPYC, Intel Xeon)."]}